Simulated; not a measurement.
{"formula": "Ba3(PSe4)(PO4)", "space_group": "P-1", "property": "orbital make-up of the electronic states", "method": {"name": "r²SCAN, with Löwdin's projections of the states", "program": "our DFT code", "known_error": "In our tests on 61 crystals, our DFT code and VASP agreed within 0.05 eV on a centre and 1 point on a share nine times in ten, but another choice of orbitals often changes a share by 10 to 60% of itself, and typically moves a centre by 0.1 eV, or by 0.3 for an early metal's d and 0.7 for a metal's p."}, "notes": ["Our DFT code projects the states on free atoms' orbitals, made orthogonal by Löwdin's method, and our own script averages over energy, so counts and shares are approximate.", "A shell's centre is the mean energy of the middle 80% of its filled states, over all its element's atoms, and its marks are the means around their 10% and 90% points. Its count includes its share of the bonds, so a formally empty shell has one too.", "What a shell has below the lowest energy that is counted, as in the 2s bands of N, O and F, is left out, so its count can be short.", "Energies are from the valence-band top, and states are counted down to −12 eV, or −17 for Ba 5p. A shell may have gaps between its marks, so its centre is a mean and needn't be a level. Weight in a distant band can pull a mark far out, and the centre too.", "The shares of the highest filled and the lowest empty state are means over any states that are degenerate with them. Those within 0.3 eV can differ, since a flatter band nearby can outweigh that state.", "The rest of the states lies in shells that aren't named, such as most elements' outer s, or in no orbital, as between the atoms. Most metals' empty p shells aren't projected on, so their neighbours' counts and shares take in part of that weight.", "The empty d shell of Ba is projected on for the shares, and not for the counts.", "The d shell of Ba is wide enough to take in part of the neighbours' states, so its weight in the filled states can be too high.", "These states are calculated without spin–orbit coupling, which would split Ba 5p and Se 4p.", "The remaining notes are on the crystal's structure and ground state.", "The gap in r²SCAN is typically 20 to 30% too narrow, by our tests."], "values": {"filled_shells": {"Ba 5p": {"electrons_per_atom": 6.0, "centre_eV": -12.09, "lower_mark_eV": -12.8, "upper_mark_eV": -11.4}, "P 3p": {"electrons_per_atom": 1.6, "centre_eV": -5.03, "lower_mark_eV": -6.8, "upper_mark_eV": -4.1}, "O 2p": {"electrons_per_atom": 5.1, "centre_eV": -3.64, "lower_mark_eV": -6.5, "upper_mark_eV": -1.8}, "Se 4p": {"electrons_per_atom": 4.7, "centre_eV": -1.85, "lower_mark_eV": -4.8, "upper_mark_eV": -0.5}}, "shares_within_0.3_eV_of_the_valence_band_top_percent": {"Se 4p": 92, "Ba 5d": 5, "O 2p": 1, "the rest": 2}, "shares_within_0.3_eV_of_the_conduction_band_bottom_percent": {"Se 4p": 49, "Ba 5d": 12, "P 3p": 2, "O 2p": 1, "the rest": 37}, "shares_of_the_highest_filled_state_percent": {"Se 4p": 96, "Ba 5d": 2, "the rest": 1}, "shares_of_the_lowest_empty_state_percent": {"Se 4p": 49, "Ba 5d": 11, "P 3p": 1, "O 2p": 1, "the rest": 39}}, "structure": {"cell": {"a": 6.838, "b": 7.162, "c": 12.753, "alpha": 82.3, "beta": 78.69, "gamma": 80.84}, "sites": [["Ba", "2i", 0.0407, 0.1851, 0.3512], ["Ba", "2i", 0.291, 0.7293, 0.113], ["Ba", "2i", 0.3534, 0.3171, 0.623], ["P", "2i", 0.1395, 0.6953, 0.3858], ["P", "2i", 0.394, 0.803, 0.8076], ["O", "2i", 0.0474, 0.1729, 0.5625], ["O", "2i", 0.0697, 0.5597, 0.3208], ["O", "2i", 0.254, 0.5946, 0.4744], ["O", "2i", 0.2801, 0.8203, 0.3054], ["Se", "2i", 0.2002, 0.0564, 0.8661], ["Se", "2i", 0.2458, 0.5465, 0.8578], ["Se", "2i", 0.3416, 0.2342, 0.1121], ["Se", "2i", 0.466, 0.8367, 0.6305]], "relaxed_in": "r²SCAN", "starting_structure": "a calculated one from the Materials Project"}, "ground_state": {"method": "r²SCAN", "program": "our DFT code", "energy_above_hull_meV_per_atom": 0, "magnetic_order": "none"}, "notes_on_the_results": {"notes": ["The highest energy at which Ba 5p holds most of the states is −11.59 eV, and the next band begins 2.70 eV above that."]}, "run_times": {"this_property": ["Our DFT code, r²SCAN single point with density of states, 2 runs (26 atoms, 48 k-points, 360-point k-mesh for the density of states): 1.9 min each on 16 vCPUs (AMD EPYC).", "Of these, the runs added for the analysis of the shells (methods run: r²SCAN) used 30 vCPU-minutes.", "Of these, the runs added for the analysis of the band edges (methods run: r²SCAN) used 30 vCPU-minutes.", "A calculation may also rest on runs that weren't added for it."]}}